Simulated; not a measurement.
{"series": "Ir(CH2CCH2)(CO)3*, on the clean faces of conductors", "what_changes": "the face", "about": "These values are gathered from the members' own records, and the series may have further members that aren't given here. A pair of members is compared in the methods that have both. The methods disagree on it if two put it in opposite orders, each by more than any stated margin, and it's otherwise too close to tell if one is within that margin. Signs are counted likewise. A percentage is null where the mean size is within the margin. Agreement between methods doesn't show that they're right.", "quantities": [{"quantity": "the energy of Ir(solid) + 6 CH4(g) + 3 H2O(g) → Ir(CH2CCH2)(CO)3* + 13 H2(g), in eV", "methods_and_checks": ["Plane-wave PAW DFT. rev-vdW-DF2 made the structures and vibrations, from starts that learned potentials proposed, and r²SCAN+rVV10, optB88-vdW and RPBE are single points on those structures. optB88-vdW is close kin to rev-vdW-DF2, so their agreement shows little, and RPBE has no dispersion, so it binds large fragments too weakly. A star marks what is adsorbed. Each fragment is alone in its cell on a clean face, where a film that grows is crowded and rough. Energies are electronic, with no zero-point energy unless they say so. Against 9 binding energies of H, O and small molecules on Ru, Rh and Ir, derived from measurements, the mean absolute error was 0.33 eV (29% of the mean size) in rev-vdW-DF2, 0.49 (43%) in r²SCAN+rVV10, 0.33 (29%) in optB88-vdW and 0.29 (25%) in RPBE. In rev-vdW-DF2, all of them were too strong. RPBE's error is mostly that of NH₃ and two alkanes, which it binds too weakly or not at all. In rev-vdW-DF2, 7 differences between them of over 0.2 eV (0.61 on average) were 25% off, and 100% had the right sign. So rev-vdW-DF2 missed our pass mark (0.2 eV and 25%, with differences under 50% off and 85% right in sign). Trends between faces are barely tested. No measured case had a halogen, a precursor or a large ligand, or was on Mo or a compound. In all 26 whole reactions that were checked against tabulated enthalpies (of metal halides, carbonyls and RuO₄), all four methods put the way from the gaseous precursor to the film too far uphill, by a mean 1.6 to 1.9 eV a molecule (47% to 57% of the mean size). Their spread doesn't show this error, and how it's shared among the steps is unknown."], "members": [{"member": "Ir(111)", "note": "In DFT 2 of its 4 starts didn't stay whole, and the lowest of those became Ir(CH2CCH2)(CO)2* + CO*, so this minimum may be a high and short-lived one, whose energy is no guide to how strongly the face binds it.", "rev-vdW-DF2": 6.02, "r²SCAN+rVV10": 6.63, "optB88-vdW": 5.82, "RPBE": 8.32}, {"member": "Ir(211)", "note": "In DFT 1 of its 5 starts didn't stay whole, and the lowest of those became Ir(CH2CCH2)(CO)2* + CO*, so this minimum may be a high and short-lived one, whose energy is no guide to how strongly the face binds it.", "rev-vdW-DF2": 5.37, "r²SCAN+rVV10": 5.9, "optB88-vdW": 5.16, "RPBE": 7.7}, {"member": "IrSi(011)", "rev-vdW-DF2": 6.78, "r²SCAN+rVV10": 7.43, "optB88-vdW": 6.72, "RPBE": 9.04}], "agreement": {"margin": 0.05, "all methods but RPBE": {"on_each_member's_sign": {"agree": 3, "disagree": 0}, "on_each_pair's_order": {"agree": 3, "disagree": 0}}, "all methods": {"on_each_member's_sign": {"agree": 3, "disagree": 0}, "on_each_pair's_order": {"agree": 3, "disagree": 0}}, "r²SCAN+rVV10 against rev-vdW-DF2": {"on_each_member's_sign": {"agree": 3, "disagree": 0}, "on_each_pair's_order": {"agree": 3, "disagree": 0}, "mean_difference": 0.597, "mean_absolute_difference_as_percent_of_the_mean_size": 9.9, "mean_absolute_difference_in_changes_between_members_as_percent_of_their_mean_size": 8.5}, "optB88-vdW against rev-vdW-DF2": {"on_each_member's_sign": {"agree": 3, "disagree": 0}, "on_each_pair's_order": {"agree": 3, "disagree": 0}, "mean_difference": -0.157, "mean_absolute_difference_as_percent_of_the_mean_size": 2.6, "mean_absolute_difference_in_changes_between_members_as_percent_of_their_mean_size": 10.6}, "RPBE against rev-vdW-DF2": {"on_each_member's_sign": {"agree": 3, "disagree": 0}, "on_each_pair's_order": {"agree": 3, "disagree": 0}, "mean_difference": 2.3, "mean_absolute_difference_as_percent_of_the_mean_size": 37.9, "mean_absolute_difference_in_changes_between_members_as_percent_of_their_mean_size": 5.0}}}]}